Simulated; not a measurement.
{"formula": "SrCu3O4", "space_group": "Cmmm", "property": "lattice thermal conductivity", "of": {"temperature_K": 600}, "method": {"name": "the phonons' Boltzmann equation with three-phonon, four-phonon and isotope scattering but none by spins, and wave-like tunnelling between branches, on forces from r²SCAN", "program": "The DFT code, phono3py 4.13 and FourPhonon 1.3, with our own scripts for the force constants", "known_error": "In our test of r²SCAN near 300 K on 7 crystals with such strongly damped phonons, it was typically a factor of 1.4 from the measured value, and mostly too low. None of those was a metal or a magnet, or held hydrogen."}, "notes": ["The crystal is taken as perfectly ordered, and any mixing of its elements on one kind of site, as in a solid solution, would usually lower the conductivity, and greatly if their masses differ widely.", "The conductivity is a mean over directions, for the perfect lattice as it is at 0 K, whether or not that survives to this temperature.", "The force constants were fitted to the forces in 68 randomly displaced supercells, with Born charges found by perturbation theory with PBEsol+U, on the crystal as relaxed in that, with a U of 7 eV on Cu.", "The forces are those of the antiferromagnetic state that was calculated, at 0 K. Heat that the spins carry is left out, and so is their scattering of phonons. That scattering would lower the lattice's part, above all where the spins are disordered. In our test at 300 K, MnF₂, MnO and MnTe, and NiO and Fe₂O₃ with a U, came out at 0.7 to 1.4 times their measured conductivities, but Cr₂O₃ at 3.4 times.", "The strongest bonds set the cubic forces' share, which says little of a loosely held atom.", "The carriers' medians are weighted by the heat that each mode carries, and that of the free path needn't be the product of the other two. These medians follow whichever modes still carry the heat, so more scattering can raise them.", "The carriers' speed along a direction is only its part that way, and the figures that name no direction are of the mean.", "Branches are counted from the lowest at each wavevector.", "The phonons' mesh has 1,350 wavevectors, and a listed mode's share of the heat is that of all its equivalent wavevectors together. The modes nearest Γ also stand for the longer waves that the mesh misses, so their shares, and those of the lowest frequencies, depend on the mesh. The four-phonon rates are sampled at random, so the lifetime and share of a mode that is scattered mostly that way can be far off.", "Tunnelling between branches is in the conductivity, and is left out of the shares of the heat and of the medians.", "The grains' walls are taken to scatter every phonon. The values by axis within one grain have the bulk crystal's tunnelling.", "An element's sites are numbered in the order in which the structure lists them.", "The heat capacity and the diffusivity too are the vibrations' alone.", "Wavevectors q are in the reciprocal axes of the conventional cell. After ≡ comes the shortest equivalent one.", "The remaining notes are on the crystal's structure and ground state.", "r²SCAN can choose the wrong magnetic order, or give one to a crystal that really has none."], "caution": "Some of these results are doubtful; see the notes after them.", "values": {"conductivity_W_per_m_K": 3.4, "conductivity_by_axis_W_per_m_K": {"a": 4.5, "b": 4.1, "c": 1.6}, "isotopically_pure_conductivity_W_per_m_K": 3.4, "conductivity_in_100_nm_grains_W_per_m_K": 2.9, "conductivity_by_axis_within_one_100_nm_grain_W_per_m_K": {"a": 3.9, "b": 3.5, "c": 1.3}, "frequency_below_which_heat_is_carried_in_100_nm_grains_cm-1": {"50%": 100, "90%": 272}, "percent_of_heat_by_the_lowest_three_branches_in_100_nm_grains": 52, "lattice_thermal_diffusivity_mm2_per_s": 1.1, "isochoric_heat_capacity_MJ_per_m3_K": 2.96, "heat_carriers": {"median_free_path_nm": 5.5, "median_speed_km_per_s": 3.1, "median_lifetime_ps": 2.1, "percent_of_heat_capacity_that_carries_half_the_heat": 1.8}, "heat_carriers_along_the_best_direction": {"median_speed_km_per_s": 2.8, "median_lifetime_ps": 1.2, "percent_of_heat_capacity_that_carries_half_the_heat": 1.6}, "heat_carriers_along_the_worst_direction": {"median_speed_km_per_s": 1.9, "median_lifetime_ps": 4.1, "percent_of_heat_capacity_that_carries_half_the_heat": 0.41}, "frequency_below_which_heat_is_carried_cm-1": {"50%": 75, "90%": 257}, "percent_of_heat_by_frequency_cm-1": {"0 to 50": 30, "50 to 100": 29, "100 to 150": 11, "150 to 200": 8, "200 to 250": 11, "250 to 300": 6, "300 to 350": 0, "350 to 400": 0, "400 to 450": 1, "over 450": 4}, "percent_of_heat_by_branch": {"1": 15, "2": 22, "3": 23, "4": 4, "5": 3, "6": 1, "7 to 24": 31}, "modes_that_carry_the_most_heat": [{"branch": 2, "at": "q = (1/9, 1/5, 1/15)", "equivalent_wavevectors": 8, "frequency_cm-1": 41, "speed_km_per_s": 4.1, "lifetime_ps": 23, "percent_of_heat": 4.6}, {"branch": 2, "at": "q = (1/9, 1/5, 0)", "equivalent_wavevectors": 4, "frequency_cm-1": 40, "speed_km_per_s": 4.3, "lifetime_ps": 31, "percent_of_heat": 3.7}, {"branch": 3, "at": "q = (0, 1/5, 1/15)", "equivalent_wavevectors": 4, "frequency_cm-1": 50, "speed_km_per_s": 7.3, "lifetime_ps": 9.3, "percent_of_heat": 3.1}, {"branch": 3, "at": "q = (1/9, 0, 1/15)", "equivalent_wavevectors": 4, "frequency_cm-1": 55, "speed_km_per_s": 7.3, "lifetime_ps": 7.5, "percent_of_heat": 2.6}, {"branch": 3, "at": "q = (0, 1/5, 0)", "equivalent_wavevectors": 2, "frequency_cm-1": 48, "speed_km_per_s": 7.7, "lifetime_ps": 12, "percent_of_heat": 2.4}, {"branch": 3, "at": "q = (1/9, 0, 0)", "equivalent_wavevectors": 2, "frequency_cm-1": 53, "speed_km_per_s": 7.7, "lifetime_ps": 9.7, "percent_of_heat": 2.3}, {"branch": 3, "at": "q = (0, 0, 1/15)", "equivalent_wavevectors": 2, "frequency_cm-1": 24, "speed_km_per_s": 3.7, "lifetime_ps": 35, "percent_of_heat": 1.7}, {"branch": 3, "at": "q = (1/9, 1/5, 1/15)", "equivalent_wavevectors": 8, "frequency_cm-1": 69, "speed_km_per_s": 6.8, "lifetime_ps": 2.3, "percent_of_heat": 1.2}], "heat_capacity_weighted_anharmonic_linewidth_percent_of_frequency": 6.2, "cubic_forces_at_classical_thermal_displacements_percent_of_harmonic": 28, "four_phonon_percent_of_heat_carrying_phonons_scattering": 16, "tunnelling_percent_of_conductivity": 16}, "structure": {"cell": {"a": 5.469, "b": 10.918, "c": 3.56}, "sites": [["Sr", "2a", 0, 0, 0], ["Cu", "2c", 0.5, 0, 0.5], ["Cu", "4j", 0, 0.249, 0.5], ["O", "8q", 0.2525, 0.126, 0.5]], "relaxed_in": "r²SCAN", "starting_structure": "a calculated one, made by putting other elements into a structure from the Materials Project or the Crystallography Open Database and relaxing it with the learned potential PET-OMat"}, "ground_state": {"method": "r²SCAN", "program": "dft", "energy_above_hull_meV_per_atom": 27, "magnetic_order": "antiferromagnetic"}, "notes_on_the_results": {"notes": ["The conductivity would be 17% higher without four-phonon scattering, and unchanged in the relaxation-time approximation.", "Our own correction for the longest sound waves, which phono3py's mesh samples poorly, gives 9% of the conductivity.", "Tunnelling isn't calculated again for the mean values without four-phonon scattering, with one isotope of each element and in grains, but is held at 0.54 W/(m K).", "By the fitted force constants, the lowest optical mode at Γ is 124 cm⁻¹, moving the atoms mostly along c, with 90% of its kinetic energy on Cu (90% on Cu2) and 10% on O; and the lowest mode of the waves that double the cell, at the zone-boundary point q = (1, 0, 0) ≡ (0, 1, 0), is 45 cm⁻¹, moving the atoms mostly along c, with 39% of its kinetic energy on Cu (37% on Cu1), 35% on Sr and 25% on O.", "At 600 K its phonons are strongly damped. Heat then also shifts their frequencies, which is left out, and can change the value by a third or more.", "A separate calculation of its harmonic spectrum, by frozen waves, found no imaginary mode at its own wavevectors.", "The remaining notes are on the crystal's structure and ground state.", "Without a U, the gap in r²SCAN of a compound with moments on an open d shell can be several times too narrow."]}, "run_times": {"this_property": ["Drawing of randomly displaced supercells: 2 s on 4 vCPUs (Intel Xeon).", "r²SCAN single point, 72 runs (spin-polarised): from 16 s (48 atoms, 2×2×2 k-mesh) to 2.1 min (80 atoms, 18 k-points) on 16 vCPUs (AMD EPYC), summing to 49 min.", "PBEsol+U single point, 5 runs (16 atoms, spin-polarised): from 7 s (36 k-points, light settings) to 21 s (240 k-points) on 4 vCPUs (AMD EPYC), summing to 60 s.", "PBEsol+U single point (16 atoms, 288 k-points, spin-polarised): 12 s on 16 vCPUs (AMD EPYC).", "PBEsol+U search for the lowest filling of the orbitals, 2 runs (16 atoms, 18 k-points, spin-polarised, light settings): 5 to 10 s each on 4 vCPUs (AMD EPYC).", "PBEsol+U relaxation (16 atoms, 96 k-points, spin-polarised, 6 steps): 15 s on 16 vCPUs (AMD EPYC).", "PBEsol+U single point with band energies, 3 runs (16 atoms, 240 k-points, spin-polarised): from 11 s (bands at 15 k-points) to 21 s (bands at 110 k-points) on 16 vCPUs (AMD EPYC), summing to 44 s.", "PBEsol+U DFPT permittivity and Born charges with their ground state (16 atoms, 120 k-points, 480-point k-mesh for the field's response in a reduced basis, spin-polarised): 6.2 min on 16 vCPUs (AMD EPYC).", "phono3py and FourPhonon, phonon Boltzmann transport with three-phonon scattering and randomly sampled four-phonon processes, after a fit of force constants to given forces (8 atoms, 1,350 three-phonon q-points): 4.0 min on 16 vCPUs (AMD EPYC).", "Together these used 16 vCPU-hours."]}}